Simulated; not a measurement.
{"formula": "AgAuF4", "space_group": "C2/c", "property": "band gap", "method": {"name": "HSE06, without phonons or spin–orbit coupling, but for the values that name the coupling", "program": "dft", "known_error": "In our one test on a compound with trivalent Cu, Ag or Au, the mixed-valent AgO, HSE06's gap was a few tenths of an eV narrower than the measured one, though it often overstates other metals' gaps between d levels."}, "notes": ["If this gap lies between the filled and the empty d levels of Ag and Au, excitations within that shell can absorb light far below it.", "The change that spin–orbit coupling makes to the gap is from HSE06 made self-consistent with it.", "Coordinates of k are in the reciprocal axes of the conventional cell."], "values": {"band_gap_eV": 3.18, "gap_type": "direct", "valence_top_at": "zone-boundary point k = (1, 0, 0)", "conduction_bottom_at": "zone-boundary point k = (1, 0, 0)", "least_direct_gap_eV": 3.18, "band_gap_with_spin_orbit_eV": 3.24, "least_direct_gap_with_spin_orbit_eV": 3.24}, "structure": {"cell": {"a": 9.419, "b": 4.086, "c": 8.497, "beta": 96.52}, "sites": [["Ag", "4e", 0, 0.2358, 0.25], ["Au", "4c", 0.25, 0.25, 0], ["F", "8f", 0.0511, 0.2679, 0.9119], ["F", "8f", 0.2369, 0.3905, 0.6462]], "relaxed_in": "r²SCAN+rVV10", "starting_structure": "a calculated one from the Open Quantum Materials Database"}, "ground_state": {"method": "r²SCAN+rVV10", "program": "dft", "energy_above_hull_meV_per_atom": 42, "band_gap_eV": 1.61, "band_gap_with_spin_orbit_eV": 1.64, "magnetic_order": "none"}, "notes_on_the_results": {"notes": ["The conduction bands are as low at a point near k = (1, 0.11, 0), to within 0.01 eV.", "In hindsight, the test on AgO probably shows no error of HSE06's.", "The remaining notes are on the crystal's structure and ground state.", "The crystal lies 42 meV per atom above another structure of this formula, a measured one (COD 4331391) in space group I4/mcm."]}, "run_times": {"this_property": ["HSE06 single point with band energies, 2 runs (12 atoms): 9 s (24 k-points, bands at 2 k-points) and 19 s (81 k-points, bands at 8 k-points) on 16 vCPUs (AMD EPYC).", "HSE06+SOC single point with band energies (12 atoms, 24 k-points, bands at 2 k-points): 42 s on 16 vCPUs (AMD EPYC).", "Together these used 19 vCPU-minutes."]}}